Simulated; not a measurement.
{"formula": "PtCuAl2", "space_group": "Fm-3m", "property": "optical response and colour of a metal", "method": {"name": "r²SCAN", "program": "dft", "known_error": "In our tests on 21 metals, its reflectance near 633 nm missed the measured one by 4 percentage points in the median, but by 19 to 28 in copper, TiN and AuAl₂, and in an earlier test by 38 in VN."}, "notes": ["The spectrum is that of independent particles, without local fields or spin–orbit coupling. The free electrons' damping isn't calculated, but taken as 0.1 eV. The transitions between bands are smeared by 0.1 eV, and their lifetimes, which would smooth peaks and dips, are left out.", "A reflectance is a flat surface's at normal incidence, and the colour is that of its mirror reflection in daylight. They and ε are means over polarisations. The film is free-standing and has that mean ε, and the sunlight is AM1.5G. The sphere is far smaller than the wavelength, and a value for a range is a mean over photon energy. The dip is the lowest clear local minimum from 390 to 750 nm, and its place is only rough.", "r²SCAN puts the filled d bands of Cu too high, so any transitions from them begin too low, in a true metal by some tenths of an eV.", "The lowest plasmon is taken as the first energy at which ε₁ rises through zero with an ε₂ under 2, or under 5 if that zero is sharp. The strongest peak of energy loss can lie far higher. Over 8 eV ε₁ often grazes zero, so the plasmon can be many eV wide, and another zero could have counted. Its energy hasn't been tested against measurement."], "structure": {"cell": {"a": 6.026}, "sites": [["Pt", "4a", 0, 0, 0], ["Cu", "4b", 0.5, 0.5, 0.5], ["Al", "8c", 0.25, 0.25, 0.25]], "relaxed_in": "r²SCAN", "starting_structure": "a calculated one from the Alexandria database"}, "values": {"unscreened_plasma_energy_of_free_electrons_eV": 7.48, "lowest_plasmon_eV": 19.44, "interband_onset_eV": null, "reflectance_percent": {"450 nm": 52, "550 nm": 54, "633 nm": 51, "650 nm": 49}, "permittivity_at_633_nm": {"ε1": 1.5, "ε2": 18}, "dip_in_reflectance": {"wavelength_nm": 740, "reflectance_percent": 35}, "interband_ε2": {"0.5 eV": 18, "0.75 eV": 15, "1 eV": 13, "1.25 eV": 7.8, "1.5 eV": 3.4, "2 eV": 18, "3 eV": 13, "5 eV": 6.8}, "colour_CIELAB": {"L*": 78, "a*": -2, "b*": 1, "C*": 2}, "sunlight_absorbed_by_an_opaque_piece_percent": 34, "daylight_through_a_10_nm_film_percent": 25, "absorption_of_a_small_sphere_in_water_um2_per_um3": {"400 to 700 nm": 17, "700 to 1350 nm": 8.2}, "mean_interband_ε2_from_800_to_2500_nm": 11}, "ground_state": {"method": "r²SCAN", "program": "dft", "energy_above_hull_meV_per_atom": 75, "magnetic_order": "none"}, "notes_on_the_results": {"notes": ["The mean ε₁ first rises through zero at 1.67 eV, but with an ε₂ of 6.7 that is too damped to count as a plasmon. The lowest zero that is sharp, or has little loss, is the plasmon at 19.44 eV.", "Up to 8 eV, the mean ε₂ of the transitions between bands has local peaks of 18 at 2.1 eV and 7.9 at 7.7 eV. It is already over 1 at 0.3 eV, the lowest energy that is looked at, so no onset is given. A clear window, in which it stays under 1 just above the plasmon, is looked for only where the plasmon lies under 5 eV.", "Between 0.5 and 5 eV, a small sphere of it in water absorbs with its most prominent peak at 1.61 eV, where its cross-section for each volume is 34 μm² per μm³ and ε is −3.9 + 5.1i. By 5 eV that cross-section has risen further, to 58. The sphere's plasmon needs ε₁ near −3.5 and a small ε₂.", "The remaining notes are on the crystal's structure and ground state.", "The crystal's relaxation began in space group I4/mmm with 4 atoms in the primitive cell, and ended within 0.03 Å of the higher symmetry of space group Fm-3m."]}, "run_times": {"this_property": ["r²SCAN single point with independent-particle optics (4 atoms, 10×10×10 k-mesh, 45 bands, k·p interpolation between the k-points): 35 s on 4 vCPUs (Intel Xeon)."]}}